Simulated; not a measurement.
{"material": "amorphous SiO₂/largely crystalline HfO₂ with an oxide layer of 75% Tc and 25% Na", "family": "dipole layers between amorphous silica and largely crystalline hafnia", "design": {"dopant": "Na", "codopant": "Tc", "share": 75}, "added_cations_1e14_per_cm2": {"Na": 1.81, "Tc": 5.44}, "method": "Learned potentials made this structure. NEP89 quenched the two films, and PET-MAD relaxed them, and then, with every mass set to 25 u, melted the middle of the stack at 5000 K, held it at 3200 K for 4.5 ps, cooled it to 1400 K in 9 ps and then to 100 K, and relaxed it. r²SCAN at 500 eV (PAW, Γ point, dipole correction) then relaxed it for up to 12 steps, towards 0.12 eV/Å. Atoms tagged 0 stayed where the potentials put them, and those tagged 2 moved as one body. The undoped stacks' and crystalline oxides' values were calculated beforehand in the DFT code, with the same PAW files. A threshold shift is the vacuum step of a blank, which is the same stack with a layer of HfO₂, less this stack's. In trials with Tc alone, no chain of bonds joined the silica to the hafnia in 8 of 11 cells. The shift of such a cell is that of two separate faces with the oxide between them, and not of a bonded gate stack.", "check_against_measurements": "This method missed its check: for six elements, differences between mean shifts were 0.32 V off, where 0.25 was allowed and predicting no change gives 0.44. That supports a large change's direction, and not its size. The other quantities are unchecked. No measured shift was compared for Na. No measured shift was compared for Tc.", "limits": "There is no silicon channel, gate metal or fixed charge, and the layer was put at the interface by hand. The potentials have no explicit long-range electrostatics. PET-MAD's energies favour large dipoles more than r²SCAN's do, so it probably exaggerates differences between layers. The slab's free faces can set its gap. The melt's height is fixed by an assumed volume for each oxide, which the added thickness mostly repeats.", "note": "This is one small glass. Its step scatters from glass to glass by 0.6 to 1.2 V, depending on the layer, so only the mean of many is a prediction. A state's shares are as the DFT code divides it among the atoms, and another division would give other shares.", "zero_of_the_shifts": "The blank only adds HfO₂ to HfO₂, which should shift nothing, yet its vacuum step lies 0.26 ± 0.05 V from that of the stack with no layer, for an unknown cause. So the zero of these shifts is unsure by about that much, and those from the blank were mostly more negative than the measured ones.", "r2SCAN": {"vacuum_step_hafnia_less_silica_eV": -0.191, "slab_gap_eV": 1.088, "highest_filled_state_shares": {"O": 0.95, "Si": 0.0, "Hf": 0.05, "Tc": 0.0, "Na": 0.0}, "lowest_empty_state_shares": {"O": 0.48, "Si": 0.01, "Hf": 0.01, "Tc": 0.5, "Na": 0.0}, "threshold_shift_V": -0.825, "largest_force_left_eV_per_angstrom": 0.262, "dopants": {"Na": {"effective_coordination_number": 4.69, "oxygen_bond_angstrom": 2.317, "share_of_its_oxygens_on_Si": 0.5, "share_of_its_oxygens_on_Hf": 0.0}, "Tc": {"effective_coordination_number": 3.9, "oxygen_bond_angstrom": 1.717, "share_of_its_oxygens_on_Si": 0.04, "share_of_its_oxygens_on_Hf": 0.26}}, "Si_O_Si_bridges": 47, "oxygens_on_one_Si": 2, "O_O_bonds": 0}, "structure_from_the_learned_potentials": {"cell_angstrom": [10.5, 10.5, 32.0], "elements": "O Si O O O Si Si Si Si O O Si O O O O Si O O O O O O Si O Si O O O O O Si O O O O Si O O Si O O Si O Si Si O O O Si Si Si Si O Si Si O Si O O O Si Si O O O O O O O O O O Hf O O O Hf Hf Hf O O O Hf O O O O Hf Hf Hf Hf O Hf Hf O O O O O Hf Hf O O O Hf Hf Hf O O O O O O O Hf O O O O O O O Hf O O Hf Hf Hf O O Hf O O O O Hf O O O O O O Hf O O O Tc O O O Tc Tc Na O O O O O O Tc O Tc O Na O O O Tc O O O O O", "tags": "100111011111110000011000110101110111101010111000010100011101000001110001222211122121211111112122112221212221222211121112211212122111221122112212111111111111111111111111111111", "positions_angstrom": [[4.851, 9.985, 12.224], [4.524, 10.298, 6.126], [1.972, 4.996, 6.672], [3.325, 10.498, 10.171], [2.274, 5.196, 11.054], [4.015, 2.858, 12.39], [3.104, 3.962, 7.242], [10.2, 6.483, 12.497], [5.9, 9.075, 11.388], [0.898, 8.686, 10.44], [8.789, 6.209, 13.242], [0.689, 9.17, 11.968], [3.232, 1.46, 12.545], [7.284, 3.221, 10.827], [4.598, 0.019, 7.764], [3.506, 0.895, 5.462], [0.924, 6.164, 7.137], [7.426, 4.479, 6.519], [9.435, 8.549, 8.836], [0.714, 5.33, 12.986], [7.462, 9.37, 11.631], [1.912, 10.171, 7.067], [0.801, 6.593, 8.706], [9.848, 1.529, 6.47], [0.298, 7.939, 12.951], [7.732, 5.13, 13.769], [3.828, 8.836, 5.901], [7.852, 1.259, 12.404], [4.62, 3.964, 6.575], [3.187, 3.994, 13.186], [4.744, 5.612, 10.766], [10.476, 7.578, 9.681], [3.237, 8.404, 8.42], [5.581, 2.66, 12.814], [6.268, 5.483, 13.113], [3.024, 6.644, 13.292], [3.383, 0.053, 11.801], [7.57, 10.186, 7.719], [8.012, 3.612, 13.357], [2.565, 8.672, 6.946], [9.994, 10.246, 12.138], [9.697, 3.078, 6.876], [7.135, 2.687, 12.348], [5.737, 7.623, 12.039], [5.991, 6.109, 11.61], [2.15, 1.126, 6.345], [9.974, 0.565, 7.783], [9.91, 5.659, 6.753], [6.497, 2.114, 7.106], [3.556, 4.635, 10.271], [7.138, 0.727, 6.535], [8.526, 0.087, 11.553], [8.919, 4.444, 7.224], [8.658, 4.427, 8.843], [4.135, 9.626, 9.048], [7.33, 4.424, 9.755], [5.464, 9.078, 9.826], [2.351, 5.362, 12.707], [6.092, 4.233, 8.721], [2.138, 9.717, 12.43], [2.488, 2.455, 7.241], [8.942, 10.105, 8.601], [6.124, 3.7, 7.178], [1.508, 7.546, 6.463], [8.492, 1.073, 5.69], [7.242, 5.801, 10.626], [8.708, 0.4, 9.987], [9.89, 6.654, 10.892], [3.309, 4.565, 8.707], [6.03, 0.002, 5.59], [0.724, 1.404, 5.613], [3.98, 3.161, 10.794], [3.546, 2.695, 24.72], [5.296, 3.812, 25.001], [0.049, 5.222, 24.519], [5.289, 5.183, 26.47], [2.751, 4.835, 20.407], [7.017, 9.998, 22.301], [7.065, 2.727, 22.346], [7.049, 1.229, 26.11], [7.047, 10.472, 24.529], [3.049, 10.231, 18.048], [1.795, 10.433, 26.482], [3.592, 1.051, 22.574], [7.043, 7.946, 24.712], [2.726, 6.644, 22.162], [5.162, 4.393, 18.988], [1.911, 9.32, 22.935], [1.467, 6.393, 20.334], [1.686, 3.027, 20.909], [10.162, 5.061, 22.409], [6.71, 5.456, 20.319], [3.534, 5.223, 24.519], [1.63, 10.136, 19.645], [8.8, 3.811, 25.004], [8.793, 5.186, 26.471], [5.736, 1.149, 22.315], [6.948, 7.885, 16.096], [8.801, 10.433, 26.481], [5.296, 10.434, 26.484], [5.294, 9.064, 25.011], [3.778, 4.898, 22.214], [3.543, 10.471, 24.527], [8.302, 6.088, 21.366], [0.048, 2.696, 24.722], [3.54, 6.474, 26.105], [1.797, 3.813, 25.008], [10.411, 0.34, 22.35], [0.048, 10.474, 24.523], [0.042, 7.948, 24.714], [5.3, 2.376, 26.53], [1.789, 7.626, 26.534], [5.159, 9.106, 22.815], [5.454, 3.858, 22.963], [8.415, 0.152, 16.34], [3.548, 1.226, 26.11], [0.239, 4.472, 20.601], [8.764, 3.73, 22.939], [5.388, 1.65, 19.358], [1.799, 2.376, 26.538], [5.294, 7.624, 26.532], [7.373, 8.862, 20.758], [3.596, 2.814, 21.661], [7.041, 6.476, 26.1], [8.483, 0.567, 19.066], [7.039, 5.222, 24.515], [3.362, 8.465, 21.958], [8.794, 9.064, 25.007], [0.048, 1.225, 26.111], [1.508, 6.332, 18.15], [5.2, 6.049, 21.345], [9.153, 7.949, 21.043], [7.05, 2.697, 24.717], [8.79, 7.626, 26.531], [4.902, 8.098, 18.374], [1.588, 4.161, 22.798], [1.792, 9.064, 25.008], [3.542, 7.947, 24.72], [2.382, 8.226, 20.132], [0.213, 6.897, 21.95], [1.793, 5.184, 26.481], [8.798, 2.376, 26.537], [8.882, 9.153, 22.882], [0.042, 6.478, 26.104], [4.635, 2.61, 16.94], [0.057, 9.512, 20.876], [0.1, 1.65, 17.383], [6.907, 6.308, 16.66], [1.575, 1.526, 22.62], [0.716, 1.32, 20.305], [7.247, 6.148, 18.365], [8.778, 1.248, 17.564], [4.446, 9.376, 17.362], [4.854, 7.129, 14.298], [1.183, 7.803, 16.043], [7.116, 3.602, 20.634], [9.375, 6.978, 16.946], [7.708, 5.227, 15.408], [5.748, 10.423, 17.221], [4.095, 8.744, 15.792], [4.472, 2.836, 18.597], [1.658, 0.39, 15.252], [0.954, 1.857, 15.737], [0.479, 9.244, 18.098], [2.298, 8.502, 14.349], [3.272, 10.447, 20.962], [10.152, 7.24, 19.459], [10.321, 2.349, 14.599], [0.379, 7.542, 17.517], [7.862, 2.654, 17.383], [5.305, 5.863, 16.445], [2.77, 2.581, 19.036], [8.472, 1.098, 22.168], [2.124, 3.041, 15.899]]}, "structure_after_r2SCAN": {"cell_angstrom": [10.5, 10.5, 32.0], "elements": "O Si O O O Si Si Si Si O O Si O O O O Si O O O O O O Si O Si O O O O O Si O O O O Si O O Si O O Si O Si Si O O O Si Si Si Si O Si Si O Si O O O Si Si O O O O O O O O O O Hf O O O Hf Hf Hf O O O Hf O O O O Hf Hf Hf Hf O Hf Hf O O O O O Hf Hf O O O Hf Hf Hf O O O O O O O Hf O O O O O O O Hf O O Hf Hf Hf O O Hf O O O O Hf O O O O O O Hf O O O Tc O O O Tc Tc Na O O O O O O Tc O Tc O Na O O O Tc O O O O O", "tags": "100111011111110000011000110101110111101010111000010100011101000001110001222211122121211111112122112221212221222211121112211212122111221122112212111111111111111111111111111111", "positions_angstrom": [[4.851, 9.936, 12.22], [4.524, 10.298, 6.126], [1.972, 4.996, 6.672], [3.298, 10.45, 10.192], [2.217, 5.132, 11.02], [3.964, 2.777, 12.357], [3.104, 3.962, 7.242], [10.127, 6.416, 12.482], [5.885, 9.01, 11.383], [0.896, 8.627, 10.473], [8.722, 6.155, 13.238], [0.678, 9.089, 12.006], [3.203, 1.376, 12.564], [7.287, 3.134, 10.779], [4.598, 0.019, 7.764], [3.506, 0.895, 5.462], [0.924, 6.164, 7.137], [7.426, 4.479, 6.519], [9.435, 8.549, 8.836], [0.612, 5.216, 12.921], [7.451, 9.295, 11.611], [1.912, 10.171, 7.067], [0.801, 6.593, 8.706], [9.848, 1.529, 6.47], [0.262, 7.848, 12.967], [7.686, 5.059, 13.787], [3.828, 8.836, 5.901], [7.816, 1.189, 12.397], [4.62, 3.964, 6.575], [3.126, 3.918, 13.143], [4.717, 5.472, 10.833], [10.458, 7.562, 9.685], [3.237, 8.404, 8.42], [5.545, 2.621, 12.738], [6.213, 5.423, 13.152], [2.899, 6.542, 13.297], [3.364, -0.039, 11.829], [7.57, 10.186, 7.719], [7.982, 3.557, 13.309], [2.565, 8.672, 6.946], [9.969, 10.155, 12.154], [9.697, 3.078, 6.876], [7.113, 2.623, 12.307], [5.683, 7.555, 11.99], [5.954, 6.035, 11.645], [2.15, 1.126, 6.345], [9.974, 0.565, 7.783], [9.91, 5.659, 6.753], [6.497, 2.114, 7.106], [3.514, 4.559, 10.274], [7.138, 0.727, 6.535], [8.511, 0.017, 11.559], [8.919, 4.444, 7.224], [8.658, 4.427, 8.843], [4.135, 9.626, 9.048], [7.329, 4.383, 9.76], [5.463, 9.074, 9.813], [2.251, 5.269, 12.671], [6.092, 4.233, 8.721], [2.128, 9.623, 12.484], [2.488, 2.455, 7.241], [8.942, 10.105, 8.601], [6.124, 3.7, 7.178], [1.508, 7.546, 6.463], [8.492, 1.073, 5.69], [7.215, 5.725, 10.67], [8.711, 0.369, 10.001], [9.835, 6.634, 10.876], [3.309, 4.565, 8.707], [6.03, 0.002, 5.59], [0.724, 1.404, 5.613], [3.874, 3.056, 10.756], [3.14, 2.006, 24.88], [4.89, 3.123, 25.162], [-0.357, 4.533, 24.68], [4.883, 4.494, 26.63], [2.41, 4.214, 20.542], [6.62, 9.306, 22.449], [6.666, 2.08, 22.51], [6.642, 0.54, 26.271], [6.64, 9.783, 24.689], [2.85, 9.589, 18.253], [1.389, 9.744, 26.643], [3.236, 0.451, 22.68], [6.637, 7.257, 24.872], [2.337, 5.967, 22.354], [4.988, 4.054, 18.954], [1.448, 8.655, 23.096], [1.145, 5.776, 20.501], [1.36, 2.396, 20.8], [9.822, 4.377, 22.549], [6.321, 4.866, 20.478], [3.128, 4.534, 24.68], [1.345, 9.492, 19.799], [8.393, 3.122, 25.164], [8.386, 4.496, 26.631], [5.322, 0.464, 22.439], [6.953, 7.636, 16.628], [8.395, 9.744, 26.641], [4.89, 9.745, 26.644], [4.887, 8.375, 25.171], [3.362, 4.212, 22.39], [3.137, 9.782, 24.687], [7.949, 5.502, 21.469], [-0.358, 2.007, 24.882], [3.133, 5.785, 26.265], [1.39, 3.124, 25.168], [9.967, -0.378, 22.618], [-0.358, 9.784, 24.683], [-0.364, 7.258, 24.875], [4.894, 1.687, 26.691], [1.382, 6.937, 26.695], [4.806, 8.387, 22.991], [5.004, 3.115, 23.132], [7.941, 0.111, 16.068], [3.141, 0.537, 26.271], [-0.118, 3.798, 20.72], [8.371, 3.088, 23.085], [5.076, 1.286, 19.326], [1.393, 1.686, 26.698], [4.888, 6.934, 26.693], [7.057, 8.273, 20.858], [3.185, 2.14, 21.707], [6.635, 5.787, 26.26], [8.329, 0.262, 18.789], [6.633, 4.533, 24.676], [2.973, 7.796, 22.196], [8.388, 8.375, 25.167], [-0.358, 0.536, 26.271], [1.312, 5.719, 18.28], [4.826, 5.365, 21.565], [8.831, 7.316, 21.132], [6.644, 2.008, 24.877], [8.383, 6.937, 26.692], [4.784, 7.579, 18.656], [1.224, 3.48, 22.949], [1.386, 8.375, 25.168], [3.135, 7.258, 24.881], [2.106, 7.545, 20.335], [-0.154, 6.237, 22.08], [1.387, 4.495, 26.642], [8.391, 1.687, 26.698], [8.494, 8.441, 23.023], [-0.364, 5.789, 26.265], [4.561, 2.27, 16.816], [-0.326, 9.052, 20.959], [-0.291, 1.577, 16.982], [7.0, 5.992, 16.902], [1.035, 0.834, 22.38], [0.781, 0.834, 19.706], [7.207, 5.614, 18.583], [8.437, 1.09, 17.342], [4.282, 8.8, 17.601], [4.562, 6.376, 14.638], [0.979, 7.139, 16.097], [6.68, 3.012, 20.832], [9.19, 6.28, 17.055], [7.664, 5.077, 15.408], [5.509, 9.931, 17.424], [3.933, 8.115, 16.048], [4.3, 2.502, 18.465], [1.633, 0.06, 15.412], [0.879, 1.581, 15.538], [0.312, 8.587, 18.151], [2.147, 8.277, 14.54], [2.963, 9.748, 21.172], [9.913, 6.658, 19.562], [10.529, 1.89, 14.122], [0.211, 6.898, 17.599], [7.521, 2.505, 17.406], [5.407, 5.518, 16.624], [2.598, 2.398, 18.796], [8.053, 0.42, 22.358], [2.005, 2.795, 15.753]]}, "run_times": ["melt and quench of 2 cells with the learned potential PET-MAD, 64 runs (174 atoms): 2,402 to 5,936 s each on 4 vCPUs (AMD EPYC, Intel Xeon).", "r²SCAN relaxation, 128 runs (174 atoms): 200 to 1,229 s each on 16 vCPUs (AMD EPYC, Intel Xeon).", "HSE06 single point, 3 runs (174 atoms): 1,116 to 1,695 s each on 16 vCPUs (Intel Xeon)."]}